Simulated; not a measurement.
{"formula": "RbMgPO4·6H2O", "space_group": "Pmn2_1", "property": "Bader charges", "method": {"name": "r²SCAN+rVV10, with Bader's analysis of the density", "program": "our DFT code", "known_error": "In our tests on over 100 crystals, our DFT code's and VASP's mean charges of an element differed by 0.01 e in the median, and by about 0.3 e at most, in perchlorates, where our DFT code's match a calculation with all the electrons."}, "notes": ["Sites are numbered by element in the order of the structure's list, and are given only where an element's atoms differ by 0.05 e or more.", "A Bader charge is not an oxidation state: in a salt it's usually smaller, and in an alloy it also counts how the atoms share the space.", "Our own script averages the atoms' charges, and gives any maximum of the density on a bond between two like atoms of a non-metal or metalloid to those atoms.", "The remaining notes are on the crystal's structure and ground state.", "The gap in r²SCAN+rVV10 is typically 20 to 30% too narrow, by our tests."], "structure": {"cell": {"a": 6.735, "b": 6.105, "c": 11.235}, "sites": [["Rb", "2a", 0, 0.1615, 0.0104], ["Mg", "2a", 0, 0.1063, 0.3579], ["H", "2a", 0, 0.6543, 0.3903], ["H", "2a", 0, 0.7641, 0.5201], ["H", "4b", 0.1188, 0.4864, 0.2376], ["H", "4b", 0.2032, 0.2897, 0.5456], ["H", "4b", 0.1762, 0.6922, 0.925], ["H", "4b", 0.1737, 0.9015, 0.7117], ["H", "4b", 0.2523, 0.8524, 0.2247], ["P", "2a", 0, 0.5194, 0.7218], ["O", "2a", 0, 0.421, 0.2774], ["O", "2a", 0, 0.5451, 0.8576], ["O", "2a", 0, 0.7483, 0.6616], ["O", "2a", 0, 0.7939, 0.4325], ["O", "4b", 0.1882, 0.3965, 0.6805], ["O", "4b", 0.2144, 0.0062, 0.2409], ["O", "4b", 0.2258, 0.2153, 0.4682]], "relaxed_in": "r²SCAN+rVV10", "starting_structure": "a measured one from the Crystallography Open Database"}, "values": {"mean_charges_e": {"Rb": 0.9, "Mg": 1.78, "H": 0.64, "P": 3.86, "O": -1.43}, "charges_of_unlike_sites_e": {"O1": -1.35, "O2": -1.55, "O3": -1.53, "O4": -1.33, "O5": -1.54, "O6": -1.36, "O7": -1.35}, "mean_basin_volumes_Å3": {"Rb": 28.5, "Mg": 4.6, "H": 1.5, "P": 2.8, "O": 17.5}}, "ground_state": {"method": "r²SCAN+rVV10", "program": "our DFT code", "energy_above_hull_meV_per_atom": 0, "magnetic_order": "none"}, "run_times": {"this_property": ["Our DFT code, r²SCAN+rVV10 single point with Bader charges (50 atoms, 90 k-points): 39 s on 16 vCPUs (AMD EPYC)."]}}